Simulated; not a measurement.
{"fragment": "Ni(dmap)2", "formula": "NiC10H24N2O2", "covered_by": "Ni*, 36 in the cell, or 21.9 a nm²", "abbreviations": {"dmap": "1-dimethylamino-2-propoxide, C5H12NO"}, "face": "NiAl(110)", "about": "Part of a network of reactions for the thermal atomic layer deposition of NiAl on itself. The slab was cut from the crystal at rev-vdW-DF2's lattice (a = 2.881 Å), and is 6.2 Å thick, with its lowest 50% of atoms held and Al and Ni outermost. In rev-vdW-DF2 it had the lowest surface energy of 8 endings of 5 low-index faces that aren't polar, each in its smallest cell, at chemical potentials midway between those of the film's equilibria with its two neighbouring solids. In rev-vdW-DF2's tests of this slab with Cl, CO and an adatom, a finer k-mesh than the energies' moved an energy of adsorption by up to 0.02 eV (1.2%), a wider cell (where the site was the same) by 0.01 eV (1.1%), and more held layers by 0.04 eV (2.9%), where the percentages are of those energies' mean size.", "method": "Plane-wave PAW DFT in our DFT code. rev-vdW-DF2 made the structures and vibrations, from starts that learned potentials proposed, and r²SCAN+rVV10, optB88-vdW and RPBE are single points on those structures. optB88-vdW is close kin to rev-vdW-DF2, so their agreement shows little. RPBE has no dispersion, so it binds large fragments too weakly, to the slab and to each other. A star marks what is adsorbed. Energies are electronic, with no zero-point energy unless they say so. PET-MAD ran with D3 dispersion. The slab is Al56Ni56, with its lowest 56 atoms held, in a cell of 1.64 nm² by 27.5 Å, with a dipole correction. Its k-mesh is 2×2 shifted for structures and 3×3 for energies, which are extrapolated from a Gaussian smearing of 0.2 eV. Each energy had a search for lower electronic states. rev-vdW-DF2's also tested for a magnet, and the other methods have spin only where it found one. In a bond or a structure the slab's atoms are marked (s) and the layer's (l), and z is from the slab's highest atom under the layer alone. Atoms count as bonded within 1.22 times the sum of their covalent radii plus 0.1 Å, and hollows of different stacking aren't told apart. Wavenumbers are with the slab held still, so by the reduced mass the stretch of a bond to one of its atoms is too low, by up to about half where that atom is much the lighter. The layer is held still too, so the stretch of a heavy atom's bond to one of its light atoms can be several times too low. The layer serves as the surface. Its atoms stay near their places in the lowest arrangement found in which all touch the slab, and none of the slab's moves by over about 1.8 Å. Each energy is taken against that layer alone. Whatever the equation names is added to the whole layer. Whether such a layer would form, or last at a process's temperature, isn't tested here.", "the_layer_alone_in_rev-vdW-DF2": {"copies_by_their_bonds": {"Ni to 2 Al and 1 Ni": 16, "Ni to 2 Al and 2 Ni": 6, "Ni to 1 Al": 6, "Ni to 1 Al and 2 Ni": 4, "Ni to 1 Ni": 4}, "contacts_of_bonding_length_between_copies": {"Ni–Ni": 108}}, "known_errors": ["Against 9 binding energies of H, O and small molecules on Ru, Rh and Ir, derived from measurements, the mean absolute error was 0.33 eV (29% of the mean size) in rev-vdW-DF2, 0.49 (43%) in r²SCAN+rVV10, 0.33 (29%) in optB88-vdW and 0.29 (25%) in RPBE. In rev-vdW-DF2, all of them were too strong. RPBE's error is mostly that of NH₃ and two alkanes, which it binds too weakly or not at all. In rev-vdW-DF2, 7 differences between them of over 0.2 eV (0.61 on average) were 25% off, and 100% had the right sign. So rev-vdW-DF2 missed our pass mark (0.2 eV and 25%, with differences under 50% off and 85% right in sign). Trends between faces are barely tested. No measured case had a halogen, a precursor or a large ligand, or was on Mo or a compound.", "In all 26 whole reactions that were checked against tabulated enthalpies (of metal halides, carbonyls and RuO₄), all four methods put the way from the gaseous precursor to the film too far uphill, by a mean 1.6 to 1.9 eV a molecule (47% to 57% of the mean size). Their spread doesn't show this error, and how it's shared among the steps is unknown.", "That check is of clean faces. Among spectators only two values were checked, water's binding among O on Ru and CO's barrier to burning among O on Rh (with 0.44 of a layer, against the measured 0.5), and the mean absolute error was 0.18 eV (20% of the mean size) in rev-vdW-DF2, 0.33 (37%) in r²SCAN+rVV10, 0.18 (21%) in optB88-vdW and 0.27 (30%) in RPBE. These are too few for a pass.", "A lower arrangement may exist. A fragment that is no step's reactant has seldom had such a start.", "Of 161 random states and tops on covered faces, a search twice as long from another seed found one lower by over 0.1 eV for 29 (18%), by 1.12 eV at most, and only a higher one for 25. It found one for 1 of the 2 that had none.", "In 14 random cases with no spin in the narrower cells, VASP's r²SCAN+rVV10 gave the saddles' heights over their two ends within 0.008 eV of this program's on average (1.0% of their mean size), and 0.04 eV at worst."], "search": "The learned potential PET-MAD relaxed 112 starts, and then 96 changes to the lowest. The starts brought the free molecule down onto the layer, and as that could bond its centre to the surface, 72 more were docked. Another learned potential relaxed the lowest again, with more starts. DFT relaxed 4 of the proposed structures.", "reaction": "Ni(dmap)2(g) → Ni(dmap)2*", "its_energy_eV": {"covered": {"rev-vdW-DF2": -2.77, "r²SCAN+rVV10": -3.66, "optB88-vdW": -3.03, "RPBE": -0.51, "range": "3.15 eV, 126% of their mean size (0.89 eV without RPBE)", "signs": "agree"}, "clean": {"rev-vdW-DF2": -2.03, "r²SCAN+rVV10": -2.5, "optB88-vdW": -2.34, "RPBE": -0.29}}, "rise_from_the_clean_face_eV": {"rev-vdW-DF2": -0.75, "r²SCAN+rVV10": -1.16, "optB88-vdW": -0.69, "RPBE": -0.22, "range": "0.94 eV, 133% of their mean size (0.47 eV without RPBE)", "signs": "agree"}, "in_rev-vdW-DF2": {"bonded": "Ni to 2 Ni; O to 2 Ni (×2)", "bonded_on_the_clean_face": "O to 1 Al (×2)", "bonds_to_the_slab_Å": {"Ni1–Ni(l)": [2.52, 2.53], "O8–Ni(l)": [2.02, 2.02], "O27–Ni(l)": [2.02, 2.02]}, "own_bonds_Å": {"C2–C6": 1.51, "Ni1–O8": 1.97, "C6–O8": 1.45, "C6–C9": 1.52, "Ni1–N12": 2.3, "C9–N12": 1.48, "N12–C13": 1.47, "N12–C17": 1.47, "C21–C25": 1.51, "Ni1–O27": 1.97, "C25–O27": 1.45, "C25–C28": 1.52, "Ni1–N31": 2.3, "C28–N31": 1.48, "N31–C32": 1.47, "N31–C36": 1.47}, "bader_charge_e": -0.25, "bader_charges_e": {"Ni1": 0.71, "C2": 0.01, "C6": 0.46, "O8": -1.03, "C9": 0.28, "N12": -0.94, "C13": 0.29, "C17": 0.32, "C21": 0.01, "C25": 0.46, "O27": -1.03, "C28": 0.28, "N31": -0.94, "C32": 0.32, "C36": 0.29}, "work_function_eV": {"the_layer_alone": 5.33, "with_it": 3.56}, "moment_of_the_cell_μB": {"the_layer_alone": 5.74, "with_it": 7.71}, "wavenumbers_cm-1": "54 57 60 68 94 95 105 107 130 131 142 159 160 174 186 215 226 228 231 233 258 261 268 304 307 340 346 353 368 408 410 445 449 482 483 513 515 551 565 797 798 824 827 890 890 900 902 994 995 1003 1005 1034 1034 1067 1068 1077 1078 1105 1106 1143 1144 1167 1168 1228 1228 1251 1252 1273 1273 1295 1295 1345 1345 1355 1355 1380 1383 1398 1401 1411 1414 1417 1418 1422 1423 1425 1426 1428 1428 1436 1448 1460 1466 2866 2866 2874 2874 2880 2880 2882 2883 2915 2916 2917 2918 2948 2948 2987 2988 2993 2997 3007 3007 3007 3007 3059 3061", "structure_Å": "Ni1 0.00 0.00 4.15; C2 -1.47 -3.86 5.07; H3 -1.03 -4.44 4.24; H4 -1.35 -4.44 6.00; H5 -2.55 -3.76 4.86; C6 -0.81 -2.51 5.21; H7 -1.24 -1.98 6.08; O8 -1.07 -1.65 4.06; C9 0.70 -2.61 5.35; H10 0.97 -3.29 6.19; H11 1.10 -3.05 4.42; N12 1.30 -1.27 5.55; C13 2.69 -1.23 5.05; H14 3.34 -1.94 5.62; H15 3.09 -0.21 5.16; H16 2.72 -1.50 3.99; C17 1.33 -0.96 6.98; H18 0.34 -1.07 7.42; H19 1.68 0.07 7.13; H20 2.03 -1.64 7.51; C21 1.47 3.86 5.07; H22 1.35 4.44 6.00; H23 1.03 4.44 4.24; H24 2.55 3.76 4.86; C25 0.81 2.51 5.21; H26 1.24 1.98 6.08; O27 1.07 1.65 4.06; C28 -0.70 2.61 5.35; H29 -1.10 3.05 4.42; H30 -0.97 3.29 6.19; N31 -1.30 1.27 5.55; C32 -1.33 0.96 6.98; H33 -1.68 -0.07 7.13; H34 -2.03 1.64 7.51; H35 -0.34 1.07 7.42; C36 -2.69 1.23 5.05; H37 -3.34 1.93 5.62; H38 -2.72 1.50 3.99; H39 -3.09 0.21 5.16; Ni(l) 0.14 -1.88 2.47; Ni(l) -0.14 1.88 2.47; Ni(l) -2.40 -1.89 2.55; Ni(l) 2.40 1.89 2.55"}, "notes": ["Ni(dmap)2* is bound differently on the clean face (O to 1 Al (×2)), so the two faces' values are of unlike states."], "doubts": ["Some of these results are doubtful; see the notes after them."], "notes_on_the_results": {"doubts": ["Ni(dmap)2* has a moment in r²SCAN+rVV10 and RPBE that differs from rev-vdW-DF2's by over 2 μB, so that energy may include the slab's own magnetism.", "The layer alone has a moment in r²SCAN+rVV10 and RPBE that differs from rev-vdW-DF2's by over 2 μB, so that energy may include the slab's own magnetism.", "The layer alone had the program's warning on its electronic state: unconfirmed state."]}, "run_times": ["a search for a fragment's layers with the learned potential PET-MAD (151 atoms): 4,336 s on 16 vCPUs (AMD EPYC).", "anneals by molecular dynamics, and relaxations with a learned potential, and not DFT (148 atoms): 65 s on one shared H100.", "relaxations with a learned potential, and not DFT, 2 runs (148 to 187 atoms): 2 to 54 s each on one shared H100.", "rev-vdW-DF2 relaxation of a slab in our DFT code, 8 runs (148 to 187 atoms): 333 to 2,137 s each on 16 vCPUs (AMD EPYC, Intel Xeon).", "rev-vdW-DF2 single point on a slab in our DFT code, with a search for lower electronic states, 3 runs (148 to 187 atoms): 835 to 1,083 s each on 32 vCPUs (AMD EPYC).", "a search for a fragment's poses with the learned potential PET-MAD (187 atoms): 3,282 s on 16 vCPUs (AMD EPYC).", "r²SCAN+rVV10 single point on a slab in our DFT code, with a search for lower electronic states, 2 runs (148 to 187 atoms): 904 to 1,050 s each on 32 vCPUs (AMD EPYC).", "optB88-vdW single point on a slab in our DFT code, with a search for lower electronic states, 2 runs (148 to 187 atoms): 424 to 539 s each on 32 vCPUs (AMD EPYC).", "RPBE single point on a slab in our DFT code, with a search for lower electronic states, 2 runs (148 to 187 atoms): 312 to 1,089 s each on 32 vCPUs (AMD EPYC, Intel Xeon).", "rev-vdW-DF2 single point on a slab in our DFT code, with a search for lower electronic states (148 atoms): 471 s on 16 vCPUs (AMD EPYC).", "rev-vdW-DF2 force constants of an adsorbate by finite differences in our DFT code, 7 runs (187 atoms): 2,136 to 7,209 s each on 16 vCPUs (AMD EPYC, Intel Xeon)."]}